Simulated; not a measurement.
{"formula": "ScPdBi", "space_group": "F-43m", "property": "second-order optical susceptibility", "method": {"name": "r²SCAN perturbation theory to third order, for the electrons at low frequency with the ions held", "program": "The DFT code, with our own scripts for the figures over directions", "known_error": "The error of these figures isn't known, since our tests against measurement counted no such run."}, "notes": ["The response has local fields but no excitons, and keeps r²SCAN's own gap, which is about 0.3 eV on its k-mesh, though a mesh can miss the band edges.", "A direction in square brackets is a lattice vector's.", "If spin–orbit coupling, which this response leaves out, makes the real gap narrower than r²SCAN's is without it, the electrons' response is probably larger, and if it closes or inverts the gap these values don't hold.", "The remaining notes are on the crystal's structure and ground state.", "The ground state's two gaps alone don't show whether spin–orbit coupling has inverted the bands.", "Without spin–orbit coupling, the gap in r²SCAN of a compound of Pb, Bi or Po can be far wider than the real one, as it is in PbTe and Bi₂Te₃."], "caution": "Some of these results are doubtful; see the notes after them.", "values": {"powder_d_pm_per_V": null, "largest_d_with_pump_and_harmonic_polarised_alike_pm_per_V": null}, "structure": {"cell": {"a": 6.469}, "sites": [["Sc", "4a", 0, 0, 0], ["Pd", "4c", 0.25, 0.25, 0.25], ["Bi", "4b", 0.5, 0.5, 0.5]], "relaxed_in": "r²SCAN", "starting_structure": "a calculated one from the Materials Project"}, "ground_state": {"method": "r²SCAN", "program": "dft", "energy_above_hull_meV_per_atom": 0, "magnetic_order": "none"}, "notes_on_the_results": {"notes": ["This run failed a check, so its figures are only in these notes, as calculated, and aren't given as values. In r²SCAN the gap is only 0.25 eV, under our limit of 0.3 eV, below which a response of third order may be far off. In r²SCAN the least direct gap is only 0.54 eV, under our limit of 0.7 eV, below which a response of third order depends strongly on the gap, and may not be converged.", "d = χ⁽²⁾/2 in pm/V, with x, y and z along a, b and c: d₁₄ = −2609, and symmetry gives the rest.", "Kurtz and Perry's root mean square over orientations, as for a powder, is 2205 pm/V. With the pump and its harmonic polarised alike, d reaches 3013 pm/V, along [111].", "The electrons' refractive index at low frequency is 4.710. Miller's ratio, the powder's d over the cube of the mean susceptibility of 21.2, is 0.232 pm/V. The run bounds its own numerical error at 0.13 pm/V in an entry of d."]}, "run_times": {"this_property": ["r²SCAN DFPT Raman tensors and χ⁽²⁾ with their ground state (3 atoms, 5×5×5 k-mesh, 10×10×10 k-mesh for the density and further k-points of its own for the field's response): 69 s on 16 vCPUs (AMD EPYC)."]}}